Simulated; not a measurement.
{"formula": "K3Y2InS6", "space_group": "C2/m", "property": "spin–orbit splittings at the band edges", "method": {"name": "r²SCAN with spin–orbit coupling", "program": "dft", "known_error": "In our tests on 11 semiconductors with no atom heavier than tellurium, r²SCAN's split-off energies were typically 5% under the measured ones (in Carrier and Wei, arXiv:cond-mat/0403409), while its gaps are usually too narrow, and its spin splittings have had only one test against measurement (Sakano et al., arXiv:1205.3005)."}, "notes": ["The bands, and so the gap, were made self-consistent with spin–orbit coupling, with no atom moved.", "The crystal has an inversion, which with time reversal keeps every level twofold, so no band's spins are split.", "Coordinates of k are in the reciprocal axes of the conventional cell.", "The remaining notes are on the crystal's structure and ground state.", "The gap in r²SCAN+rVV10 is typically 20 to 30% too narrow, by our tests."], "structure": {"cell": {"a": 6.89, "b": 11.935, "c": 7.635, "beta": 107.52}, "sites": [["K", "2a", 0, 0, 0], ["K", "4g", 0, 0.3324, 0], ["Y", "4h", 0, 0.1665, 0.5], ["In", "2d", 0, 0.5, 0.5], ["S", "4i", 0.2422, 0, 0.703], ["S", "8j", 0.2304, 0.3372, 0.7027]], "relaxed_in": "r²SCAN+rVV10", "starting_structure": "a calculated one from the Alexandria database"}, "values": {"r²SCAN_gap_without_the_coupling_eV": 2.42, "r²SCAN_gap_with_the_coupling_eV": 2.39, "valence_top_at": "Γ", "conduction_bottom_at": "near k = (0.33, 1, −0.37)", "valence_spin_splitting_meV": 0, "valence_spin_splitting_coefficient_α_eV_Å": 0, "conduction_spin_splitting_meV": 0, "conduction_spin_splitting_coefficient_α_eV_Å": 0}, "ground_state": {"method": "r²SCAN+rVV10", "program": "dft", "energy_above_hull_meV_per_atom": 27, "magnetic_order": "none"}, "notes_on_the_results": {"notes": ["Without the coupling, neither edge is a threefold level that lies clear of the other bands, so no split-off energy is given."]}, "run_times": {"this_property": ["r²SCAN single point (12 atoms, 40 k-points): 11 s on 4 vCPUs (Intel Xeon).", "r²SCAN single point (12 atoms, 180 k-points): 4 s on 16 vCPUs (AMD EPYC).", "r²SCAN single point with band energies (12 atoms, 40 k-points, bands at 77 k-points): 4 s on 16 vCPUs (AMD EPYC).", "r²SCAN single point with band energies (12 atoms, 40 k-points, bands at 15 k-points): 11 s on 4 vCPUs (Intel Xeon).", "r²SCAN+SOC single point with band energies (12 atoms, 40 k-points, with a search for the band edges over many further k-points): 14 s on 16 vCPUs (Intel Xeon).", "Together these used 7.3 vCPU-minutes."]}}